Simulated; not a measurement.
{"formula": "Pb5O4(SO4)", "space_group": "P2_1/c", "property": "point defect", "of": {"defect": "interstitial O"}, "method": {"name": "HSE06 supercell at one k-point, with the atoms held where r²SCAN left them after a search in PBEsol, and corrected for its size", "program": "VASP 6.6.1, with our DFT code for the band gap and the permittivities, and pydefect 0.10.1 for the correction", "known_error": "This sort of defect wasn't checked systematically, but donors' levels deeper than 0.1 eV were 0.3 eV from measured ones on average, and anion vacancies' 0.5 eV; it binds localised holes less deeply than our study in r²SCAN, by up to 2 eV in the widest gaps."}, "notes": ["Charges from +2 to −2 were calculated, in a supercell of 112 atoms whose images lie 13.6 Å apart. There, at one mean-value k-point, away from Γ, VASP relaxed 18 defect structures with PBEsol, and then, with r²SCAN, the best at each charge that the defect held. A relaxation stops, often at its first step in the second functional, once it is predicted to gain under 4 meV more in the first or 8 meV in the second, and that gain is counted. One that runs out of steps may have up to 50 meV left. The size correction (after Kumagai and Oba) uses a static permittivity of 14 to 22 by axis.", "Only its likeliest places were calculated, so a lower one may have been missed. Only the nearest neighbours are listed, so longer bonds may be left out.", "In such a compound of Pb, HSE06's gap may be too wide as well as too narrow, and the levels' depths err with it.", "The remaining notes are on the crystal's structure and ground state.", "The gap in r²SCAN is typically 20 to 30% too narrow, by our tests.", "With spin–orbit coupling a gap in r²SCAN is usually too narrow, so it needn't be nearer the real one than the gap without."], "caution": "Some of these results are doubtful; see the notes after them.", "values": {"host_band_gap_eV": 3.45, "stable_charges": [2, 0, -2], "transition_levels": [{"charges": "+2/0", "above_valence_band_eV": 0.71, "below_conduction_band_eV": 2.73}, {"charges": "0/-2", "above_valence_band_eV": 1.57, "below_conduction_band_eV": 1.88}]}, "structure": {"cell": {"a": 7.324, "b": 11.988, "c": 11.62, "beta": 91.23}, "sites": [["Pb", "4e", 0.1039, 0.2382, 0.3824], ["Pb", "4e", 0.1226, 0.5901, 0.8925], ["Pb", "4e", 0.1363, 0.5856, 0.3804], ["Pb", "4e", 0.3764, 0.7484, 0.6184], ["Pb", "4e", 0.3772, 0.0618, 0.6156], ["S", "4e", 0.3579, 0.0988, 0.1527], ["O", "4e", 0.1331, 0.7325, 0.4929], ["O", "4e", 0.1319, 0.0841, 0.4902], ["O", "4e", 0.1422, 0.668, 0.2107], ["O", "4e", 0.2025, 0.1757, 0.1259], ["O", "4e", 0.3244, -0.0104, 0.0993], ["O", "4e", 0.3741, 0.0863, 0.2808], ["O", "4e", 0.3904, 0.5946, 0.005], ["O", "4e", 0.4709, 0.6514, 0.3887]], "relaxed_in": "r²SCAN", "starting_structure": "a measured one from the Crystallography Open Database"}, "ground_state": {"method": "r²SCAN", "program": "our DFT code", "energy_above_hull_meV_per_atom": 0, "magnetic_order": "none"}, "notes_on_the_results": {"notes": ["VASP then ran HSE06 on six of the defect's structures and on the perfect cell, with the atoms held. Those are the states that were stable in r²SCAN or might become so, and the hybrid hasn't tested any other charge. The valence-band top is the perfect cell's highest level, moved by r²SCAN's step from its k-point to the true top, and the gap of 3.4 eV is HSE06's by our DFT code. These values leave out spin–orbit coupling, which narrows the ground state's gap by 0.13 eV.", "As the Fermi level rises through the gap, the defect's charge goes from +2 to 0, then −2. (+2/0) lies 0.71 eV above the valence-band top and 2.73 eV below the conduction-band bottom. It takes more than one electron at once (negative U), and there the charge +1 lies 0.12 eV higher. (0/−2) lies 1.57 eV above the valence-band top and 1.88 eV below the conduction-band bottom. It takes more than one electron at once (negative U), and there the charge −1 lies 0.16 eV higher.", "Counting from the valence-band top, the study from r²SCAN's energies, in the same gap, has (+2/0) at 0.72 eV; (0/−1) at 1.51 eV; (−1/−2) at 1.62 eV. That study's energy at a charge of −1 isn't plain r²SCAN's, whose self-interaction tends to spread a carrier. The trapped hole's energy is taken from its orbital, as calculated in the same structure without that carrier.", "At a charge of −2, it has 4 Pb at 2.23 to 2.68 Å. At a charge of 0, it has 1 Pb at 2.01 Å. At a charge of +2, it has 2 Pb at 2.11 Å.", "At a charge of 0, HSE06 leaves a force of 0.7 eV/Å, net of any in the perfect cell, on an atom, so that state might gain up to some tenths of an eV by relaxing. With self-interaction taken out, the study in r²SCAN traps a hole 1.62 eV from the valence-band top, at a charge of −1. Methods can differ by half an eV or more on such a carrier, even on one structure.", "The remaining notes are on the crystal's structure and ground state.", "The ground state's band edges weren't searched for again with spin–orbit coupling, so its gap with that may be too wide."]}, "run_times": {"this_property": ["Our DFT code, r²SCAN single point, 2 runs (56 atoms): 18 s (8 k-points) and 55 s (40 k-points) on 16 vCPUs (Intel Xeon).", "Our DFT code, HSE06 single point with band energies (56 atoms, 6 k-points, bands at 1 k-point): 5.1 min on 32 vCPUs (Intel Xeon).", "Our DFT code, r²SCAN single point with band energies (56 atoms, 24 k-points, bands at 4 k-points): 36 s on 16 vCPUs (Intel Xeon).", "Our DFT code, r²SCAN DFPT Γ-point phonons, permittivity and Born charges with their ground state (56 atoms, 16 k-points, further k-points of its own for the field's response): 11 min on 16 vCPUs (Intel Xeon).", "pydefect, finite-size charge corrections, 28 runs: 2 to 8 s each on 4 vCPUs, summing to 84 s.", "Its runs, timed or not, include those on the perfect crystal, and the semilocal search for the defect's structures."]}}